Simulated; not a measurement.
{"formula": "CrS2", "space_group": "R3m", "property": "phonon spectrum", "method": {"name": "harmonic phonons by finite displacements in r²SCAN+rVV10", "program": "The DFT code for the forces and phonopy 4.13 for the interpolation, with our own scripts for the force constants and sums", "known_error": "In our tests of r²SCAN on magnetic insulators, mostly with a U, the highest optical frequency at Γ, without any longitudinal shift, was typically 1% from the measured one and at worst 35% (17 crystals), and the entropy, which lacks the spins' part, up to 22% too low (4)."}, "notes": ["The force constants are from frozen waves at 10 distinct wavevectors, on a superlattice that is at least 10 Å across.", "In its magnetic state the force constants repeat in a cell 2 times the primitive one, in which modes are counted.", "The LO–TO splitting is from Born charges and ε∞ found by perturbation theory with PBEsol+U, on the crystal as relaxed in PBEsol+U, with a U of 2.8 eV on Cr, so the longitudinal modes and the highest frequency are less sure than the rest.", "The modes are counted in a larger cell than the crystal's primitive one, and each wave holds several of the crystal's own. So Γ, the zone's boundary and a wave that doubles the cell are here the larger cell's, and no frequency counts as the crystal's value at one of those.", "The sums over the modes are given whether or not the crystal survives to each temperature, and leave out anharmonicity, thermal expansion and the spins' part.", "An instability between the calculated wavevectors could be missed, as could a weak one to a uniform strain.", "The Debye temperature is that of a Debye spectrum with the same mean frequency, and can lie far from the usual one, which rests on the sound waves.", "The dispersion's lines are in the reciprocal axes of the conventional cell, and run from Γ up to the wave that doubles the cell in which modes are counted, so each point also has the modes that are folded onto it. A point with * is interpolated, which is least sure for the lowest branches, and can make a real mode imaginary. At ζ = 0 the longitudinal modes have their shift for that direction. The moments make some equivalent directions unlike. Each line is only one of those, and its indices don't say which.", "Wavevectors q are in the reciprocal axes of the conventional cell.", "The remaining notes are on the crystal's structure and ground state.", "Without a U, the gap in r²SCAN+rVV10 of a compound with moments on an open d shell can be several times too narrow.", "r²SCAN+rVV10 can choose the wrong magnetic order, or give one to a crystal that really has none."], "caution": "Some of these results are doubtful; see the notes after them.", "structure": {"cell": {"a": 3.111, "c": 18.145}, "sites": [["Cr", "3a", 0, 0, 0], ["S", "3a", 0, 0, 0.2533], ["S", "3a", 0, 0, 0.4134]], "relaxed_in": "r²SCAN+rVV10", "starting_structure": "a calculated one from the Alexandria database"}, "values": {"has_imaginary_modes": false, "highest_frequency_cm-1": 464, "dispersion_in_the_larger_cell_cm-1": {"(ζ, 0, 0)": {"ζ = 0": [0, 0, 0, 178, 185, 238, 250, 253, 272, 308, 326, 365, 373, 384, 393, 403, 422, 460], "ζ = 3/16*": [68, 94, 130, 143, 151, 214, 262, 268, 280, 308, 326, 346, 380, 393, 407, 410, 417, 437], "ζ = 3/8*": [56, 72, 104, 155, 160, 234, 254, 266, 274, 307, 322, 354, 372, 393, 400, 400, 422, 452], "ζ = 9/16*": [42, 49, 60, 169, 171, 238, 252, 253, 275, 310, 327, 362, 367, 386, 394, 402, 422, 460], "ζ = 3/4": [93, 93, 122, 122, 186, 186, 266, 266, 297, 297, 335, 335, 387, 387, 412, 412, 424, 424]}, "(ζ, ζ, 0)": {"ζ = 0": [0, 0, 0, 178, 185, 238, 250, 253, 272, 308, 326, 365, 373, 384, 392, 403, 423, 460], "ζ = 1/6*": [113, 117, 142, 144, 194, 197, 270, 272, 299, 304, 325, 326, 383, 384, 409, 410, 413, 413], "ζ = 1/4*": [95, 121, 176, 178, 198, 213, 261, 289, 298, 304, 308, 338, 374, 376, 384, 405, 413, 424], "ζ = 1/3*": [115, 146, 181, 198, 205, 229, 268, 289, 296, 302, 312, 336, 360, 372, 383, 402, 411, 413], "ζ = 1/2": [176, 176, 192, 192, 226, 226, 270, 270, 305, 305, 325, 325, 370, 370, 386, 386, 409, 409]}, "(0, 0, ζ)": {"ζ = 0": [0, 0, 0, 178, 185, 238, 250, 253, 272, 308, 326, 365, 373, 384, 389, 403, 422, 461], "ζ = 3/8*": [12, 12, 22, 177, 184, 238, 250, 252, 273, 308, 326, 365, 372, 384, 389, 403, 423, 461], "ζ = 3/4*": [23, 23, 41, 176, 181, 239, 249, 251, 275, 307, 326, 364, 368, 384, 389, 403, 423, 463], "ζ = 9/8*": [30, 30, 54, 174, 178, 240, 247, 249, 276, 306, 327, 363, 365, 384, 390, 404, 424, 464], "ζ = 3/2": [32, 33, 59, 173, 177, 241, 247, 249, 277, 305, 328, 362, 365, 384, 390, 404, 424, 464]}}, "density_of_states": {"bin_width_cm-1": 25, "percent_of_modes": [0, 1, 2, 2, 3, 4, 6, 8, 6, 2, 7, 7, 13, 4, 8, 11, 13, 2, 1]}, "mean_frequency_cm-1": 286, "mean_frequency_by_element_cm-1": {"Cr": 284, "S": 287}, "debye_temperature_of_the_mean_frequency_K": 549, "widest_gap_cm-1": 6, "branch_groups": [{"branches": 6, "range_cm-1": [0, 241], "kinetic_energy_percent": {"S": 52, "Cr": 48}}, {"branches": 12, "range_cm-1": [247, 464], "kinetic_energy_percent": {"S": 74, "Cr": 26}}], "zero_point_energy_meV_per_atom": 53.2, "vibrational_free_energy_meV_per_atom": {"50 K": 53, "100 K": 52, "200 K": 42, "298 K": 25, "600 K": -69, "1000 K": -251}, "vibrational_entropy_J_per_K_mol_atoms": {"50 K": 1.0, "100 K": 4.4, "200 K": 13.5, "298 K": 21.2, "600 K": 37.1, "1000 K": 49.5}, "isochoric_heat_capacity_J_per_K_mol_atoms": {"50 K": 2.3, "100 K": 8.4, "200 K": 17.5, "298 K": 21.0, "600 K": 23.9, "1000 K": 24.6}, "isochoric_specific_heat_at_298_K_J_per_g_K": 0.544, "mean_on_site_force_constant_N_per_m": {"Cr": 290, "S": 172}, "rms_displacement_along_one_axis_at_298_K_Å": {"Cr": 0.076, "S": 0.083}, "rms_displacement_along_one_axis_at_0_K_Å": {"Cr": 0.039, "S": 0.047}, "rms_displacement_by_axis_at_298_K_Å": {"Cr": {"c": 0.089, "perpendicular to c": 0.068}, "S": {"c": 0.09, "perpendicular to c": 0.08}}}, "ground_state": {"method": "r²SCAN+rVV10", "program": "dft", "energy_above_hull_meV_per_atom": 177, "magnetic_order": "antiferromagnetic"}, "notes_on_the_results": {"notes": ["At Γ the optical modes are at 178, 185, 238, 250, 253, 272, 308, 326, 365, 373, 384, 389, 403, 422 and 460 cm⁻¹. That is without the field of a longitudinal wave, with which the highest is 461 cm⁻¹.", "On the zone's boundary, where a wave doubles the cell, the lowest mode at each point is 32 cm⁻¹ at q = (0, 0, 3/2), 93 cm⁻¹ at q = (1/4, 0, 1), 102 cm⁻¹ at q = (0, 1/4, 1/2), 171 cm⁻¹ at q = (1/2, 0, 1/2), 172 cm⁻¹ at q = (1/4, 1/4, 3/2), 176 cm⁻¹ at q = (0, 1/2, 1) and 178 cm⁻¹ at q = (1/4, 1/4, 0). The softest has 55% of its kinetic energy on S and 45% on Cr, and moves the atoms mostly perpendicular to c.", "The displacements are rough, since they rest on long waves that slide layers, chains or molecules past one another.", "The forces are those of its calculated antiferromagnetic order at 0 K.", "The remaining notes are on the crystal's structure and ground state.", "Another structure of this formula, one from the Materials Project in space group P-3m1, lies 56 meV per atom below the crystal.", "A non-collinear magnetic order, of which none was calculated, is likely to be lower.", "In its magnetic order, a distortion strains the crystal by up to 0.4%, which is averaged out in the structure that is given."]}, "run_times": {"this_property": ["r²SCAN+rVV10 single point, 118 runs (spin-polarised): from 43 s (12 atoms, 384 k-points) to 2.0 min (24 atoms, 192 k-points) on 16 vCPUs (AMD EPYC), summing to 2.6 h.", "PBEsol+U single point, 8 runs (12 atoms, spin-polarised): from 6 s (30 k-points, light settings) to 18 s (48 k-points) on 4 vCPUs (AMD EPYC), summing to 1.8 min.", "PBEsol+U single point (12 atoms, 240 k-points, spin-polarised): 14 s on 16 vCPUs (AMD EPYC).", "PBEsol+U search for the lowest filling of the orbitals, 2 runs (12 atoms, 15 k-points, spin-polarised, light settings): 6 to 8 s each on 4 vCPUs (AMD EPYC).", "PBEsol+U relaxation, 2 runs (12 atoms, spin-polarised): 16 s (192 k-points, 2 steps) and 19 s (96 k-points, 8 steps) on 16 vCPUs (AMD EPYC).", "PBEsol+U single point with band energies, 3 runs (12 atoms, 192 k-points, spin-polarised): from 12 s (bands at 30 k-points) to 22 s (bands at 181 k-points) on 16 vCPUs (AMD EPYC), summing to 49 s.", "PBEsol+U DFPT permittivity and Born charges with their ground state (12 atoms, 192 k-points, further k-points of its own for the field's response, spin-polarised): 67 s on 16 vCPUs (AMD EPYC).", "phonopy, phonon spectrum and thermal properties from given force constants (6 atoms): 3 s on 4 vCPUs (AMD EPYC).", "phonopy, phonon density of states from given force constants (6 atoms): 2 s on 4 vCPUs (AMD EPYC).", "phonopy, phonon dispersion from given force constants (6 atoms): 2 s on 4 vCPUs (AMD EPYC).", "Together these used 43 vCPU-hours."]}}